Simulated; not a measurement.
{"formula": "CdZnSe2", "space_group": "Pnma", "property": "refractive index and optical absorption", "method": {"name": "r²SCAN+rVV10 by independent particles, moved to HSE06's gap, without excitons, local fields, phonons or spin–orbit coupling", "program": "dft", "known_error": "In our tests on 54 crystals with direct gaps over 1.2 eV, it missed the refractive index measured below the gap by 3% on average, while Abbe numbers were about a quarter too high, and absorption near the edge was often only half the measured."}, "notes": ["The onsets share the error of HSE06's gap. In our tests on 150 semiconductors to which it gave 1 to 4 eV, HSE06 missed the measured gap by 0.3 eV on average, and was up to about 1 eV too narrow in ionic ones.", "The remaining notes are on the crystal's structure and ground state.", "The gap in r²SCAN+rVV10 is typically 20 to 30% too narrow, by our tests."], "caution": "Some of these results are doubtful; see the notes after them.", "values": {"refractive_index_at_long_wavelengths": 2.62, "electronic_permittivity": 6.86, "refractive_index_at_589_nm": 2.93, "refractive_index_at_589_nm_by_polarisation": {"along a": 2.85, "along b": 2.99, "along c": 2.94}, "birefringence_at_long_wavelengths": 0.079, "birefringence_at_589_nm": 0.138, "abbe_number": null, "onset_of_direct_absorption_at_1_per_μm_eV": 1.94, "onset_above_band_gap_eV": 0.37, "onset_of_direct_absorption_at_10_per_μm_eV": 3.18, "direct_absorption_at_589_nm_per_μm": 3.1, "efficiency_of_an_ideal_solar_cell_0.5_μm_thick_by_direct_absorption_percent": 18.9}, "structure": {"cell": {"a": 6.739, "b": 3.949, "c": 14.593}, "sites": [["Cd", "4c", 0.1737, 0.25, 0.0909], ["Zn", "4c", 0.3036, 0.25, 0.8374], ["Se", "4c", 0.163, 0.25, 0.6846], ["Se", "4c", 0.2877, 0.25, 0.4305]], "relaxed_in": "r²SCAN+rVV10", "starting_structure": "a calculated one from the Alexandria database"}, "ground_state": {"method": "r²SCAN+rVV10", "program": "dft", "energy_above_hull_meV_per_atom": 85, "magnetic_order": "none"}, "notes_on_the_results": {"notes": ["Every transition is moved up by 0.46 eV, which makes the least direct gap 1.57 eV, as in HSE06. That is also its band gap.", "The transition across r²SCAN+rVV10's least direct gap, at Γ, is forbidden or nearly so: its Kane energy 2|p|²/m is under 0.01 eV. The first transition at that point whose mean Kane energy is 1 eV or more lies 0.35 eV higher.", "Direct absorption that is under 1 per μm, but can still matter in a thick piece, begins at the least direct gap of 1.57 eV.", "The polarisations' onsets lie close together: their spread, from where one reaches 1 per μm to where all do, is 0.03 eV.", "Up to 9 eV, the mean ε₂, smoothed by 0.1 eV, has peaks of 8.6 at 4.5 eV and 9.9 at 5.4 eV.", "Light of 589 nm lies above the direct gap, so the index there is the real part of a complex one, which we haven't tested and which can change fast with the wavelength. The mean index rises by 0.0548 from 656 to 486 nm, for an Abbe number of 35.1, which doesn't count, since the crystal absorbs at or near those wavelengths.", "Sunlight (AM1.5G) offers 26.5 mA/cm² above the band gap of 1.57 eV, of which a film 500 nm thick on a mirror, with no reflection at its front, absorbs 16.3. With only the radiative loss of a perfect absorber with that gap, a film's efficiency would be 18.9%.", "The remaining notes are on the crystal's structure and ground state.", "Another structure of this formula, one built by analogy in space group I-42d, lies 81 meV per atom below the crystal."]}, "run_times": {"this_property": ["HSE06 single point with band energies (16 atoms, 40 k-points, bands at 2 k-points): 39 s on 32 vCPUs (AMD EPYC).", "r²SCAN+rVV10 single point with independent-particle optics, 2 runs (16 atoms, 48 k-points): 46 s (1 k-point for the optics, 24 empty bands) and 14 min (72 empty bands, k·p interpolation between the k-points) on 4 vCPUs (AMD EPYC).", "Together these used 79 vCPU-minutes."]}}